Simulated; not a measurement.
{"title": "Ge in place of Si, by its depth in Si(111)-2×2 with adatoms", "sort": "surface segregation", "process": "epitaxy on Si from the vapour, or its doping, pretreatment or contamination", "equation": "Ge (deep) + Si (shallow) → Ge (shallow) + Si (deep)", "surface": "Si(111)-2×2 with adatoms: one adatom over a second-layer atom (the T4 site) and one rest atom in each 2×2 unit, as a model of the clean face's larger reconstruction. It is clean.", "series": [{"series": "surface segregation, as the face changes (dopant: Ge; crystal: Si; cover: none)", "what_changes": "the face", "here": "(111)-2×2 with adatoms"}, {"series": "surface segregation, as the dopant changes (crystal: Si; face: (111)-2×2 with adatoms; cover: none)", "what_changes": "the dopant", "here": "Ge"}], "method": {"slab": "The slab has 10 atomic layers, and was built at the bulk's r²SCAN+rVV10 lattice constants. Its lowest two layers are held, as is the underside's ending of H. The top's reconstruction and cover were chosen, and weren't tested against others. The dopant was relaxed from the lattice's sites. No other form, such as an interstitial, was searched for. For this record DFT relaxed all but the 36 held atoms of the slab's 135 (GeSi₁₂₂H₁₂), in a periodic cell of 13.31 by 13.31 Å at 60° (1.54 nm²) that is 27.5 Å high.", "dft": "Plane-wave PAW DFT in our DFT code, with a cutoff of 510 eV (around which the plane waves fade out), a 2×2 mesh of k-points shifted from Γ by 0.5 and 0.5 of a step, Gaussian smearing of 0.02 eV and a dipole correction. Structures were converged on r²SCAN+rVV10's own forces, to 0.03 eV/Å unless a doubt says otherwise, by our optimiser, in which a learned potential only chooses the next point. Each energy is then a single point with a search for lower electronic states, magnetic ones included. The values in HSE06-D3(BJ), rev-vdW-DF2 and RPBE are such single points on r²SCAN+rVV10's structures, and not those methods' own minima or saddles. RPBE has no dispersion term, so can put a state that dispersion binds, as it does a large adsorbed molecule, far too high.", "search": "Each slab was relaxed by DFT from the built lattice, with no search for rebuilt forms, so a lower form may exist."}, "known_errors": ["This sort of step missed our check against measurements. Against 6 measured segregation enthalpies on Si(001) and Ge(001), r²SCAN+rVV10 was off by 0.29 eV on average (53% of their mean size), and too low in 4. On the same structures the error was 0.30 eV (53%) in HSE06-D3(BJ), 0.26 eV (47%) in rev-vdW-DF2, 0.28 eV (51%) in RPBE. Of 9 differences over 0.3 eV between those cases, r²SCAN+rVV10 had the right sign in 8, and was off by 0.39 eV (72%) on average. The references are all one laboratory's, from growth that may not have reached equilibrium, and no compound was checked.", "On our structures, mostly of non-metals, VASP's single points repeated 133 of r²SCAN+rVV10's barriers to 0.008 eV on average (1% of their mean size), and 159 reaction energies to 0.012 eV (1%). A finer k-mesh moved such values by under 0.01 eV on average (under 1%), and by 0.17 eV at most.", "Segregation energies can depend more on the k-mesh than that average, where the dopant gives a carrier. A dopant can also give its carrier to the surface's own states, and its energy then needn't have levelled off by the deep reference's layer.", "Energies are electronic ones, extrapolated to no smearing, with no zero-point, thermal or entropy terms and no spin–orbit coupling. They hold for this slab and coverage, and the slab's size wasn't varied for this case."], "values": [{"quantity": "segregation energy to an adatom's place", "definition": "The neutral slab's energy with the Ge atom there, less that with it in the sixth atomic layer, so it's negative where the shallower site is favoured. There is one Ge atom to 154 Å² of the face, so neither state is the dilute bulk's. Where a layer has several such sites, the lowest counts.", "eV": {"r²SCAN+rVV10": -0.31, "HSE06-D3(BJ)": -0.34, "rev-vdW-DF2": -0.41, "RPBE": -0.42}, "agreement": "The slab's 3 methods with dispersion agree on the sign, and span 0.10 eV, or 32% of r²SCAN+rVV10's value. RPBE, without dispersion, has the same sign as r²SCAN+rVV10."}, {"quantity": "segregation energy to the top atomic layer (a site that bears an adatom)", "definition": "As for the value before, at this site.", "eV": {"r²SCAN+rVV10": -0.12, "HSE06-D3(BJ)": -0.14, "rev-vdW-DF2": -0.17, "RPBE": -0.16}, "agreement": "The slab's 3 methods with dispersion agree on the sign, and span 0.05 eV, or 42% of r²SCAN+rVV10's value. RPBE, without dispersion, has the same sign as r²SCAN+rVV10."}, {"quantity": "segregation energy to the top atomic layer (a threefold site)", "definition": "As for the value before, at this site.", "eV": {"r²SCAN+rVV10": -0.31, "HSE06-D3(BJ)": -0.28, "rev-vdW-DF2": -0.35, "RPBE": -0.36}, "agreement": "The slab's 3 methods with dispersion agree on the sign, and span 0.07 eV, or 23% of r²SCAN+rVV10's value. RPBE, without dispersion, has the same sign as r²SCAN+rVV10."}, {"quantity": "segregation energy to the second atomic layer", "definition": "As for the value before, at this site.", "eV": {"r²SCAN+rVV10": -0.03, "HSE06-D3(BJ)": -0.03, "rev-vdW-DF2": -0.06, "RPBE": -0.06}, "agreement": "The slab's 3 methods with dispersion agree on the sign, and span 0.03 eV."}, {"quantity": "segregation energy to the third atomic layer", "definition": "As for the value before, at this site.", "eV": {"r²SCAN+rVV10": -0.03, "HSE06-D3(BJ)": -0.02, "rev-vdW-DF2": -0.03, "RPBE": -0.04}, "agreement": "The slab's 3 methods with dispersion agree on the sign, and span 0.01 eV."}], "states": {"about": "All of these are r²SCAN+rVV10's, unless a key names another method. An atom's number is its place in the cell, and a bonded neighbour is any atom within about 1.3 times the sum of the covalent radii, which at a saddle can be a mere contact. Bader's charges are left out where their basins were doubtful, and on a slab with covalent bonds between like atoms, where their signs can mislead. Löwdin's are on another scale, and are too positive by the electrons that their orbitals miss, as their mean shows. A slab's gap and edges are those of the whole thin slab at its k-points, surface states and underside included, so they aren't the material's own. Those points omit Γ, so they can overstate even the slab's gap, and serve only to compare states. The dipole is the whole cell's, and is positive where its positive end is on top.", "each": [{"state": "Ge in an adatom's place", "formula": "GeSi₁₂₂H₁₂", "forms_relaxed_by_dft": 1, "bonded_neighbours_Å": {"Ge134": "Si16 2.50, Si2 2.56, Si4 2.56, Si6 2.57"}, "loewdin_charges_e": {"Ge134": 0.09, "mean of all atoms": 0.04}, "gap_eV": {"r²SCAN+rVV10": 0.72, "HSE06-D3(BJ)": 1.03}, "band_edges_from_the_vacuum_eV": {"r²SCAN+rVV10": {"highest_filled": -5.1, "lowest_empty": -4.38}, "HSE06-D3(BJ)": {"highest_filled": -5.21, "lowest_empty": -4.18}}, "dipole_e_Å": -0.23, "positions_Å": "Si2 8.92 0.08 20.69; Si4 12.11 1.92 20.69; Si6 8.92 3.77 20.69; Si16 9.98 1.93 19.62; Ge134 9.99 1.92 22.11"}, {"state": "Ge in the top atomic layer (a site that bears an adatom)", "formula": "GeSi₁₂₂H₁₂", "forms_relaxed_by_dft": 1, "bonded_neighbours_Å": {"Ge6": "Si20 2.45, Si17 2.45, Si16 2.46, Si134 2.51"}, "loewdin_charges_e": {"Ge6": -0.02, "mean of all atoms": 0.04}, "gap_eV": {"r²SCAN+rVV10": 0.79, "HSE06-D3(BJ)": 1.11}, "band_edges_from_the_vacuum_eV": {"r²SCAN+rVV10": {"highest_filled": -5.13, "lowest_empty": -4.33}, "HSE06-D3(BJ)": {"highest_filled": -5.25, "lowest_empty": -4.14}}, "dipole_e_Å": -0.24, "positions_Å": "Ge6 8.92 3.77 20.74; Si16 10.01 1.89 19.59; Si17 6.54 3.71 20.19; Si20 10.16 5.81 20.19; Si134 10.00 1.89 22.00"}, {"state": "Ge in the top atomic layer (a threefold site)", "formula": "GeSi₁₂₂H₁₂", "forms_relaxed_by_dft": 1, "bonded_neighbours_Å": {"Ge3": "Si14 2.42, Si15 2.42, Si17 2.42"}, "loewdin_charges_e": {"Ge3": -0.21, "mean of all atoms": 0.04}, "gap_eV": {"r²SCAN+rVV10": 0.8, "HSE06-D3(BJ)": 1.12}, "band_edges_from_the_vacuum_eV": {"r²SCAN+rVV10": {"highest_filled": -5.1, "lowest_empty": -4.3}, "HSE06-D3(BJ)": {"highest_filled": -5.23, "lowest_empty": -4.11}}, "dipole_e_Å": -0.22, "positions_Å": "Ge3 5.55 1.92 21.41; Si14 6.59 0.11 20.19; Si15 3.46 1.93 20.19; Si17 6.59 3.74 20.19"}, {"state": "Ge in the second atomic layer", "formula": "GeSi₁₂₂H₁₂", "forms_relaxed_by_dft": 2, "bonded_neighbours_Å": {"Ge17": "Si3 2.40, Si7 2.44, Si6 2.44, Si29 2.46"}, "loewdin_charges_e": {"Ge17": -0.05, "mean of all atoms": 0.04}, "gap_eV": {"r²SCAN+rVV10": 0.81, "HSE06-D3(BJ)": 1.13}, "band_edges_from_the_vacuum_eV": {"r²SCAN+rVV10": {"highest_filled": -5.13, "lowest_empty": -4.32}, "HSE06-D3(BJ)": {"highest_filled": -5.25, "lowest_empty": -4.12}}, "dipole_e_Å": -0.24, "positions_Å": "Si3 5.52 1.88 21.36; Si6 8.96 3.75 20.73; Si7 5.42 5.80 20.73; Ge17 6.58 3.71 20.22; Si29 6.66 3.85 17.77"}, {"state": "Ge in the third atomic layer", "formula": "GeSi₁₂₂H₁₂", "forms_relaxed_by_dft": 2, "bonded_neighbours_Å": {"Ge29": "Si43 2.40, Si40 2.40, Si41 2.40, Si17 2.45"}, "loewdin_charges_e": {"Ge29": -0.07, "mean of all atoms": 0.04}, "gap_eV": {"r²SCAN+rVV10": 0.79, "HSE06-D3(BJ)": 1.11}, "band_edges_from_the_vacuum_eV": {"r²SCAN+rVV10": {"highest_filled": -5.12, "lowest_empty": -4.32}, "HSE06-D3(BJ)": {"highest_filled": -5.24, "lowest_empty": -4.13}}, "dipole_e_Å": -0.24, "positions_Å": "Si17 6.58 3.71 20.26; Ge29 6.66 3.85 17.81; Si40 7.70 1.90 16.88; Si41 4.45 3.78 16.88; Si43 7.78 5.80 16.97"}, {"state": "Ge in the sixth atomic layer", "formula": "GeSi₁₂₂H₁₂", "forms_relaxed_by_dft": 2, "bonded_neighbours_Å": {"Ge66": "Si55 2.39, Si52 2.39, Si54 2.39, Si78 2.40"}, "loewdin_charges_e": {"Ge66": -0.08, "mean of all atoms": 0.04}, "gap_eV": {"r²SCAN+rVV10": 0.79, "HSE06-D3(BJ)": 1.11}, "band_edges_from_the_vacuum_eV": {"r²SCAN+rVV10": {"highest_filled": -5.11, "lowest_empty": -4.32}, "HSE06-D3(BJ)": {"highest_filled": -5.24, "lowest_empty": -4.13}}, "dipole_e_Å": -0.23, "positions_Å": "Si52 7.72 1.89 14.54; Si54 11.14 3.87 14.54; Si55 7.75 5.79 14.62; Ge66 8.87 3.85 13.79; Si78 8.88 3.84 11.40"}]}, "run_times": ["r²SCAN+rVV10 relaxation in our DFT code, with the learned potential PET-MAD choosing the steps, 9 runs (135 atoms): 92 to 121 s each on 16 vCPUs (AMD EPYC).", "r²SCAN+rVV10 single point in our DFT code, with a search for lower electronic states, 9 runs (135 atoms): 170 to 803 s each on 16 vCPUs (AMD EPYC, AMD EPYC 9755, Intel Xeon).", "rev-vdW-DF2 single point in our DFT code, with a search for lower electronic states, 6 runs (135 atoms): 123 to 382 s each on 16 vCPUs (AMD EPYC, AMD EPYC 9755, Intel Xeon).", "RPBE single point in our DFT code, with a search for lower electronic states, 6 runs (135 atoms): 125 to 388 s each on 16 vCPUs (AMD EPYC, AMD EPYC 9755, Intel Xeon).", "HSE06-D3(BJ) single point in our DFT code, with a search for lower electronic states, 6 runs (135 atoms): 530 to 1,093 s each on 16 vCPUs (AMD EPYC, AMD EPYC 9755)."]}